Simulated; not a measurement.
{"formula": "TlYCl4", "space_group": "C2/c", "property": "refractive index and optical absorption", "method": {"name": "r²SCAN+rVV10 by independent particles, moved to HSE06's gap, without excitons, local fields, phonons or spin–orbit coupling", "program": "dft", "known_error": "In our tests on 54 crystals with direct gaps over 1.2 eV, it missed the refractive index measured below the gap by 3% on average, while Abbe numbers were about a quarter too high, and absorption near the edge was often only half the measured."}, "notes": ["If p, d or f levels of Tl form a band edge, spin–orbit coupling mixes them, which can brighten a weak or forbidden transition, though not one that parity forbids, and can shrink the spread between polarisations.", "The onsets rest on HSE06's gap, which is too narrow in such halides, and leave out excitons, which lower a real edge and so take back part of that error. In our tests on five, that gap lay from 1.5 eV under the measured edge of absorption to 0.3 above it.", "In our tests on five halides of Tl or Pb, HSE06's gap with the coupling was 0.4 to 1.0 eV narrower than the measured one.", "Coordinates of k are in the reciprocal axes of the conventional cell.", "The remaining notes are on the crystal's structure and ground state.", "The gap of a halide in r²SCAN+rVV10 is typically 25 to 35% too narrow, by our tests."], "caution": "Some of these results are doubtful; see the notes after them.", "structure": {"cell": {"a": 9.326, "b": 14.205, "c": 6.659, "beta": 124.36}, "sites": [["Tl", "4e", 0, 0.1393, 0.25], ["Y", "4e", 0, 0.5877, 0.25], ["Cl", "8f", 0.1604, 0.2856, 0.6767], ["Cl", "8f", 0.2063, 0.4593, 0.2178]], "relaxed_in": "r²SCAN+rVV10", "starting_structure": "a calculated one from the Alexandria database"}, "values": {"refractive_index_at_long_wavelengths": 1.84, "electronic_permittivity": 3.38, "refractive_index_at_589_nm": 1.88, "refractive_index_at_589_nm_by_polarisation": {"along b": 1.87, "perpendicular to the ab plane": 1.87, "along a": 1.9}, "birefringence_at_long_wavelengths": 0.027, "birefringence_at_589_nm": 0.031, "abbe_number": 29, "onset_of_direct_absorption_at_1_per_μm_eV": 5.11, "onset_above_band_gap_eV": 0.17, "onset_of_direct_absorption_at_10_per_μm_eV": 5.48, "direct_absorption_at_589_nm_per_μm": 0, "efficiency_of_an_ideal_solar_cell_0.5_μm_thick_by_direct_absorption_percent": 0.0}, "ground_state": {"method": "r²SCAN+rVV10", "program": "dft", "energy_above_hull_meV_per_atom": 50, "magnetic_order": "none"}, "notes_on_the_results": {"notes": ["Every transition is moved up by 0.69 eV, which makes the least direct gap 5.07 eV, as in HSE06. The band gap in HSE06 is 4.94 eV, and without phonons nothing is absorbed between the two.", "The transition across r²SCAN+rVV10's least direct gap, at a point near k = (0.55, 0.04, −0.32), is weak: its Kane energy 2|p|²/m is 0.08 eV, as a mean over polarisations. The first transition at that point whose mean Kane energy is 1 eV or more lies 0.44 eV higher.", "Some polarisation reaches 1 per μm at 5.09 eV, and at 5.18 eV all of them do, a spread of 0.09 eV. The first polarisation lies at 24° from c and the last at 14° from a, 86° apart.", "Up to 12 eV, the mean ε₂, smoothed by 0.1 eV, has a peak of 5.3 at 7.1 eV.", "Spin–orbit coupling, which is left out, narrows the least direct gap by 0.16 eV, and may move the onsets by as much."]}, "run_times": {"this_property": ["HSE06 single point with band energies (12 atoms, 16 k-points, bands at 5 k-points): 20 s on 16 vCPUs (Intel Xeon).", "r²SCAN+rVV10 single point with independent-particle optics (12 atoms, 54 k-points, 126 bands, k·p interpolation between the k-points): 2.6 min on 4 vCPUs (Intel Xeon).", "r²SCAN+rVV10 single point with independent-particle optics (12 atoms, 54 k-points, 1 k-point for the optics, 41 empty bands): 74 s on 4 vCPUs (Intel Xeon).", "Together these used 21 vCPU-minutes."]}}